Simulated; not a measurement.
{"formula": "Rb3GdF6", "space_group": "C2", "property": "relaxed structure and formation energy", "method": {"name": "r²SCAN", "program": "dft", "known_error": "On oxides and halides in our tests, it missed measured formation enthalpies by 0.07 eV per atom and volumes by 1% on average. Its competing phases and elements may have used any of our builds. Put on one zero, their energies agreed within 0.13 meV per atom in nine of ten, but about one magnetic run in fifty ended in another state."}, "notes": ["A learned potential took the relaxation's first steps, and DFT finished it. No distortion of lower symmetry was looked for, except any that an order of spins or orbitals brings, so the crystal may be unstable against one.", "The hull is built from a list of measured and predicted phases of these elements, in the same method. Most of those were relaxed by a learned potential and then loosely by DFT, which in a few left the potential's cell as it was.", "A label such as Rb1 counts that element's sites, in the structure's order.", "The formation energy is relative to bcc Rb, ferromagnetic hcp Gd and F₂ molecules.", "The gap of a halide in r²SCAN is typically 25 to 35% too narrow, by our tests.", "r²SCAN can choose the wrong magnetic order, or give one to a crystal that really has none."], "caution": "Some of these results are doubtful; see the notes after them.", "values": {"formation_energy_eV_per_atom": -3.503, "energy_above_hull_meV_per_atom": 30, "cohesive_energy_eV_per_atom": 4.66, "band_gap_eV": 6.07, "gap_is_direct": true, "least_direct_gap_eV": 6.07, "density_g_per_cm3": 4.09, "volume_Å3_per_atom": 21.41, "magnetic_order": "ferromagnetic", "kind_of_order_is_decided_in_this_method": false, "net_moment_μB_per_formula_unit": 7.0, "dimensions_of_bonding": 3, "is_polar": true, "nearest_neighbours_Å": {"Gd–F": 2.22, "Rb–F": 2.71}, "neighbours": {"Rb1": "6 F (2 at 2.71, 2 at 2.74 and 2 at 2.80 Å) [RbF₆ octahedron, angles 83 to 99°]", "Rb2": "6 F at 2.79 to 3.15 Å", "Gd": "6 F at 2.22 Å [GdF₆ octahedron, angles 85 to 96°]", "F1": "1 Gd at 2.22 Å and 3 Rb (1 at 2.74, 1 at 2.85 and 1 at 2.89 Å)", "F2": "1 Gd at 2.22 Å and 3 Rb (1 at 2.71, 1 at 2.80 and 1 at 2.88 Å)", "F3": "1 Gd at 2.22 Å and 3 Rb (1 at 2.79, 1 at 2.80 and 1 at 3.15 Å)"}, "shortest_distances_of_other_pairs_Å": {"Rb–Gd": 3.97}, "lowest_mixture_of_other_formulas": [{"formula": "Rb2GdF5", "space_group": "Pnma", "share_of_atoms": 0.8, "formation_energy_eV_per_atom": -3.698, "structure_is_by_analogy": true}, {"formula": "RbF", "space_group": "Fm-3m", "share_of_atoms": 0.2, "formation_energy_eV_per_atom": -2.87, "structure_is_from": "the Materials Project"}], "energy_above_that_mixture_meV_per_atom": 30}, "structure": {"cell": {"a": 11.445, "b": 6.678, "c": 6.781, "beta": 124.28}, "sites": [["Rb", "2a", 0, 0, 0], ["Rb", "4c", 0.2465, 0.9857, 0.7262], ["Gd", "2b", 0, 0.5034, 0.5], ["F", "4c", 0.0681, 0.2651, 0.3577], ["F", "4c", 0.0712, 0.7259, 0.3454], ["F", "4c", 0.2149, 0.5374, 0.8331]], "relaxed_in": "r²SCAN", "before_relaxation": {"source": "a calculated one from the Alexandria database", "space_group": "C2", "cell": {"a": 11.663, "b": 6.809, "c": 6.832, "beta": 124.28}, "sites": [["Rb", "2a", 0, 0, 0], ["Rb", "4c", 0.2466, 0.9916, 0.7231], ["Gd", "2b", 0, 0.502, 0.5], ["F", "4c", 0.0681, 0.269, 0.3549], ["F", "4c", 0.0691, 0.7269, 0.3477], ["F", "4c", 0.2139, 0.5197, 0.8335]]}}, "notes_on_the_results": {"notes": ["The lowest orders that were compared lie within 1 meV per magnetic atom of each other, so in this method the crystal would order only below about 10 K, if at all, unless other pairs of spins couple more strongly.", "Another structure of this formula, one built by analogy in space group P2_1/c, lies 8 meV per atom below the crystal. That structure has a formation energy of −3.511 eV per atom and 21.3 Å³ per atom, and is listed with 20 atoms in its primitive cell. On its own mesh of k-points, that structure's gap is 6.2 eV in r²SCAN (a full calculation may find another magnetic order, and a gap that differs by about 1 eV).", "The magnetic order is undecided, since the lowest states are too close to rank with confidence.", "The gap depends on the order: in r²SCAN and on the same k-points, another state, with opposed spins and no net moment, has a gap that is 0.05 eV wider.", "The band gap is direct, at Γ. Both edges of the gap belong to the majority spin."]}, "run_times": {"relaxation_and_ground_state": ["The learned potential PET-OMat, first guess at the structure, which DFT may not use (10 atoms): 6 s on 4 vCPUs (AMD EPYC).", "r²SCAN single point, 7 runs (spin-polarised): from 18 s (10 atoms, 48 k-points, light settings) to 37 s (20 atoms, 24 k-points, light settings) on 4 vCPUs (Intel Xeon), summing to 3.0 min.", "r²SCAN single point, 5 runs (spin-polarised): from 12 s (20 atoms, 24 k-points, light settings) to 35 s (20 atoms, 98 k-points) on 16 vCPUs (Intel Xeon), summing to 93 s.", "r²SCAN relaxation (10 atoms, 48 k-points, spin-polarised, 6 steps): 27 s on 16 vCPUs (Intel Xeon).", "r²SCAN single point with band energies, 2 runs (10 atoms, 196 k-points, spin-polarised): 30 s (bands at 38 k-points) and 39 s (bands at 97 k-points) on 16 vCPUs (Intel Xeon).", "Together these used 63 vCPU-minutes."]}}